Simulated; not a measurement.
{"title": "H₂O breaking the Si–N back bond (to *N) of (*N)₂(*NH)SiH, on β-Si₃N₄(0001) with 6.0 Si–H and 6.0 NH per nm²", "sort": "cleavage of a back bond", "process": "chemical etching, by neutral molecules or atoms in a vacuum, with no ions, light or solvent", "equation": "(*N)₂(*NH)SiH + H₂O(g) → (*N)(*NH)SiH(OH) + *NH", "notation": "A star marks an atom that is bound to the rest of the solid, a dot a dangling bond, and (g) one molecule or atom in the gas.", "surface": "β-Si₃N₄(0001) with 6.0 Si–H and 6.0 NH per nm².", "molecules": ["H₂O, water"], "series": [{"series": "A molecule breaks one of a surface atom's bonds (the proton's relay: none; the surface: β-Si₃N₄(0001) with 6.0 Si–H and 6.0 NH per nm²; the site: 1; the bond: to *N (a back bond); the atom's end groups: H; the atom's bonds to the solid: 3)", "what_changes": "the etchant", "here": "H₂O"}, {"series": "A molecule breaks one of a surface atom's bonds (the etchant: H₂O; the proton's relay: none; the surface: β-Si₃N₄(0001) with 6.0 Si–H and 6.0 NH per nm²; the site: 1; the atom's end groups: H; the atom's bonds to the solid: 3; the kind of bond: one to the solid)", "what_changes": "the bond", "here": "to *N (a back bond)"}, {"series": "A molecule breaks one of a surface atom's bonds (the etchant: H₂O; the proton's relay: none; the atom's end groups: H; the atom's bonds to the solid: 3; the kind of bond: one to the solid)", "what_changes": "the surface and its site, and where an atom has unlike bonds the one that breaks", "here": "β-Si₃N₄(0001) with 6.0 Si–H and 6.0 NH per nm²; site 1; (*N)₂(*NH)SiH; bond to *N (a back bond)"}], "method": {"slab": "The slab was cut from the bulk crystal, with five atomic planes. Its lowest layers are held at the bulk's places, and their cut bonds are capped with H. Its top was annealed with the learned potential PET-MAD-S 1.6, and r²SCAN+rVV10 then chose among several forms. For this record DFT relaxed all but the 60 held atoms of the slab's 141 (Si₄₅N₆₀H₃₆), in a periodic cell of 13.16 by 13.16 Å at 120° (1.50 nm²) that is 25 Å high. The cell's sides and the held atoms' places were set beforehand, with our DFT code, another plane-wave PAW code.", "dft": "Plane-wave PAW DFT in VASP 6.6.1, with a cutoff of 500 eV, the Γ point alone, Gaussian smearing of 0.01 eV and a dipole correction. Each gas is one molecule in a box, at the same cutoff. The PAW datasets are VASP's H_GW, N_GW_new, O_GW_new and Si, whose projectors are applied in real space on slabs. Structures were converged on r²SCAN+rVV10's own forces, to 0.03 eV/Å unless a doubt says otherwise, by our optimiser, in which a learned potential only chooses the next point. Each energy is then a single point from a fresh start, with its total moment held at a whole number. Where a closed shell on a slab had orbitals that polarise easily, or a narrow gap, a start with opposed moments was tried too, and a triplet if that won, if the gap was narrow or, in r²SCAN+rVV10, if one atom had filled and empty levels close together. A molecule with a small gap was tried at other total moments. Other methods began from r²SCAN+rVV10's moments, and on a slab kept an open shell's total. The lowest state is given, and that search can miss a lower one. The values in HSE06-D3(BJ), rev-vdW-DF2 and RPBE are such single points on r²SCAN+rVV10's structures, and not those methods' own minima or saddles. RPBE has no dispersion term, so can put a state that dispersion binds, as it does a large adsorbed molecule, far too high. Short launches in RPBE start each run, seed its spins, and print the charges of r²SCAN+rVV10's orbitals, which they then hold still. Their energies and forces, of which VASP can warn, aren't used. HSE06's exact exchange is on VASP's coarser grid (PRECFOCK = Fast), which by an estimate puts about 1% of such cases off by 0.02 to 0.05 eV, or over 10% of a small value.", "search": "Paths were searched with the potential PET-MAD (PET-MAD-S 1.6, learned from r²SCAN without spin), with D3(BJ) added. From 2 choices of reacting atoms it relaxed 102 poses with the bonds half made, tried to climb from 8 of them to saddles, and drove the bonds from 10 other starts, and found 15 paths, repeats included. 5 of the lowest paths were then tried in DFT. The record gives one that runs downhill from the gas if there is one, and otherwise the lowest, preferring those without side reactions. Each saddle has a negative curvature in DFT, and was followed down on both sides. A lower path, or another reaction altogether, may exist. Any barrier between the gas and the path's start wasn't searched for in DFT. Beside those counts, a second search from 28 new starts, with another learned potential, offered DFT two further paths. The path that is given came from it. The lowest product was also sought by a second search, from new starts. DFT also relaxed an adsorbed form that an earlier search had met on this surface, for this step or another. That gave the adsorbed complex.", "clusters": "A value “on a cluster” is the slab's in HSE06-D3(BJ), plus the named method's less HSE06-D3(BJ)'s on H13N3OSi3, which is cut from each structure around the reacting atoms, with H on its 7 cut bonds. A gas is its own cluster. Those runs are PySCF's, all-electron and scalar-relativistic (X2C), with density fitting and no counterpoise correction. The functionals are in x2c-TZVPPall with added diffuse functions, and the VV10 and rVV10 terms are evaluated on densities that were converged without them. CCSD(T) is on restricted Hartree–Fock orbitals in x2c-TZVPPall, with a frozen core, and without the empty natural orbitals that MP2 and HSE06 hardly fill. MP2 adds those orbitals and the step to x2c-QZVPPall with diffuse functions, without extrapolating. Whatever the cluster leaves out, such as most of a molecule's binding by dispersion, stays the hybrid's. As a test of the cut, the change from r²SCAN+rVV10 to HSE06-D3(BJ) in the barrier differs by 0.07 eV between cluster and slab, or 5% of that value. In six steps of deposition, ωB97M-V's values on a cluster lay a mean 0.07 eV (6%) from its values on the whole slab in our DFT code, mostly binding more, and 0.19 eV (25%) for one adsorption.", "zero_point_terms": "They are harmonic, from the vibrations of 13 atoms at and around the reacting bonds, with all the others held. DFT's are from central differences of 0.03 Å, which soften the turning of an X–H, so that a free H₂'s or HF's reads up to about 200i cm⁻¹. "}, "known_errors": ["Where 17 saddles from the same search were set against experiments, mostly for small molecules on silicon and metals, r²SCAN+rVV10's energy from the gas was off by 0.38 eV on average (70% of their mean size), and too low in 16. Against seven measured activation energies of eliminations from silanes, halodisilanes and germanes in the gas, r²SCAN+rVV10 with zero-point terms was off by 0.18 eV on average (8%), and missed our mark on the changes between like reactions (0.28 eV off, or about 100% of their mean size). On those molecules ωB97M-V (7%) and CCSD(T) (5%) met our marks. The highest step of one atom's removal didn't predict the measured activation energies of eight whole etches of Si and SiO₂, and missed our mark. Three of those, all by halogens or their atoms, had a stage for which no path to a stable product was found, and the other five were off by 0.8 eV on average (about 80%). These checks, and any counts of repeated searches, are from calculations in our DFT code, another code. The quickest 26 of 28 steps that were searched afresh in both codes had the same sort of outcome, though in one a search found only a part of the path. Their r²SCAN+rVV10 barriers and other energies differed by a mean 0.018 eV (under 2%), and by at most 0.05 eV but for two reaction energies (0.13 and 0.28 eV), whose searches probably found different products. The other 2 weren't compared.", "In a random 44 steps with a whole barrier, a harder search from another seed moved that by a mean 0.04 eV (3%), and lowered no highest saddle by over 0.05 eV, but in two it found only a barrier 0.3 or 0.5 eV (5 or 48%) higher. Of eight with a partial or stray path, it lowered one by 1.05 eV (75% of those barriers' mean). Of 11 with no barrier, it gave a saddle in one. ", "Energies are electronic ones, extrapolated to no smearing, with no zero-point, thermal or entropy terms and no spin–orbit coupling. They hold for this slab and coverage, and the slab's size wasn't varied for this case."], "doubts": ["The crystal's own narrow channels run straight through the slab, to its held back."], "reacting_bonds": {"mechanism_searched": "The reacting Si atom gains OH, and the N atom from which it parts gains H.", "site_and_mechanism": "directly", "bonds_to_form": ["Si85–O142", "N94–H143"], "bonds_to_break": ["O142–H143", "Si85–N94"]}, "outcome": "Two saddles were found on the path.", "values": [{"quantity": "barrier", "definition": "The energy of saddle 1 less that of the adsorbed complex. It's the path's largest rise from a minimum to a later saddle. The path itself starts 0.14 eV above the latter, and no barrier between those two was calculated. Each method takes its own largest such value, among the sound states that it calculated, so in RPBE it's from the adsorbed complex to saddle 2.", "eV": {"r²SCAN+rVV10": 1.46, "CCSD(T) on a cluster": 1.58, "HSE06-D3(BJ)": 1.49, "rev-vdW-DF2": 1.36, "RPBE": 1.39, "ωB97M-V on a cluster": 1.53}, "agreement": "The slab's 3 methods with dispersion span 0.13 eV, or 9% of r²SCAN+rVV10's value.", "zero_point_term_to_add_eV": {"r²SCAN+rVV10": -0.06}}, {"quantity": "saddle's energy from the gas", "definition": "The energy of saddle 1 less that of the reactants apart. It's negative where the saddle lies below the gas's level. Each method takes its own largest such value, among the sound states that it calculated, so in RPBE it's from the reactants apart to saddle 2.", "eV": {"r²SCAN+rVV10": 1.04, "CCSD(T) on a cluster": 1.22, "HSE06-D3(BJ)": 1.11, "rev-vdW-DF2": 0.99, "RPBE": 1.43, "ωB97M-V on a cluster": 1.16}, "agreement": "The slab's 3 methods with dispersion agree on the sign, and span 0.12 eV, or 12% of r²SCAN+rVV10's value. RPBE, without dispersion, has the same sign as r²SCAN+rVV10.", "zero_point_term_to_add_eV": {"r²SCAN+rVV10": 0.02}}, {"quantity": "reverse barrier", "definition": "The energy of saddle 1 less that of the path's end. It's the largest such rise on the way back from the path's end. Each method takes its own largest such value, among the sound states that it calculated, so in RPBE it's from the path's end to saddle 2.", "eV": {"r²SCAN+rVV10": 0.48, "CCSD(T) on a cluster": 0.56, "HSE06-D3(BJ)": 0.48, "rev-vdW-DF2": 0.31, "RPBE": 0.16, "ωB97M-V on a cluster": 0.55}, "agreement": "The slab's 3 methods with dispersion span 0.17 eV, or 35% of r²SCAN+rVV10's value.", "zero_point_term_to_add_eV": {"r²SCAN+rVV10": -0.09}}, {"quantity": "largest rise", "definition": "Each method's own largest rise from one state to a later one, between the reactants and the products, among the states that it calculated. In r²SCAN+rVV10 it's from the adsorbed complex to saddle 1.", "eV": {"r²SCAN+rVV10": 1.46, "CCSD(T) on a cluster": 1.58, "HSE06-D3(BJ)": 1.49, "rev-vdW-DF2": 1.36, "RPBE": 1.43, "ωB97M-V on a cluster": 1.53}, "agreement": "The slab's 3 methods with dispersion span 0.13 eV, or 9% of r²SCAN+rVV10's value.", "zero_point_term_to_add_eV": {"r²SCAN+rVV10": -0.06}}, {"quantity": "adsorption energy", "definition": "The energy of the adsorbed complex less that of the reactants apart. It's negative where the gas binds, before it reacts. Only places near the reacting sites were searched.", "eV": {"r²SCAN+rVV10": -0.42, "CCSD(T) on a cluster": -0.35, "HSE06-D3(BJ)": -0.38, "rev-vdW-DF2": -0.37, "RPBE": 0.04, "ωB97M-V on a cluster": -0.37}, "agreement": "The slab's 3 methods with dispersion agree on the sign, and span 0.05 eV, or 12% of r²SCAN+rVV10's value. RPBE, without dispersion, has the opposite sign to r²SCAN+rVV10.", "zero_point_term_to_add_eV": {"r²SCAN+rVV10": 0.08}}, {"quantity": "reaction energy", "definition": "The energy of the path's end less that of the reactants apart. It's negative where the step releases energy. The product is the minimum in which this path ends, and may not be the lowest.", "eV": {"r²SCAN+rVV10": 0.56, "CCSD(T) on a cluster": 0.66, "HSE06-D3(BJ)": 0.63, "rev-vdW-DF2": 0.69, "RPBE": 1.27, "ωB97M-V on a cluster": 0.61}, "agreement": "The slab's 3 methods with dispersion agree on the sign, and span 0.13 eV, or 23% of r²SCAN+rVV10's value. RPBE, without dispersion, has the same sign as r²SCAN+rVV10.", "zero_point_term_to_add_eV": {"r²SCAN+rVV10": 0.12}}, {"quantity": "reaction energy to the lowest product found", "definition": "The same equation's energy, to the lowest product of a separate search over sites and conformers, which a learned potential proposed and DFT relaxed. No path to that product was calculated. This case's series take this value. Its route or site: directly. In it N79 is bonded to H143, Si43 and Si67; Si85 is bonded to H133, O142, N99 and N94; O142 is bonded to H144 and Si85; H143 is bonded to N79.", "eV": {"r²SCAN+rVV10": -0.19, "HSE06-D3(BJ)": -0.06, "rev-vdW-DF2": -0.1, "RPBE": 0.27}, "agreement": "The slab's 3 methods with dispersion agree on the sign, and span 0.13 eV, or 68% of r²SCAN+rVV10's value. RPBE, without dispersion, has the opposite sign to r²SCAN+rVV10."}], "rate_constants": {"about": "log₁₀ of rates in s⁻¹ over one saddle at one site, by harmonic transition-state theory. Each takes its method's energies, and r²SCAN+rVV10's quantum vibrations of the atoms that the zero-point terms cover, with those under 50 cm⁻¹ raised to that. The spread is that of the methods with dispersion. It isn't the whole error, since tunnelling, other paths, anharmonic motion and the other atoms' entropy are left out. None is given where a barrier is too low for the theory, or from a molecule that the method binds by under 3kT. They haven't been checked against measurements, and aren't rates of growth or etching.", "tables": [{"of": "From the gas over saddle 1. It's for a free site and an ideal gas at 1 Torr, and holds while adsorbed molecules mostly desorb again. None is given where they would mostly fill the site.", "rates": [{"celsius": 25, "log10_per_second": {"r²SCAN+rVV10": -15.7, "CCSD(T) on a cluster": -18.8, "HSE06-D3(BJ)": -16.9, "rev-vdW-DF2": -14.9, "RPBE": -22.1, "ωB97M-V on a cluster": -17.7}, "spread_in_decades": 3.9}, {"celsius": 250, "log10_per_second": {"r²SCAN+rVV10": -8.2, "CCSD(T) on a cluster": -10.0, "HSE06-D3(BJ)": -8.9, "rev-vdW-DF2": -7.8, "RPBE": -11.9, "ωB97M-V on a cluster": -9.4}, "spread_in_decades": 2.2}, {"celsius": 600, "log10_per_second": {"r²SCAN+rVV10": -4.1, "CCSD(T) on a cluster": -5.2, "HSE06-D3(BJ)": -4.5, "rev-vdW-DF2": -3.8, "RPBE": -6.3, "ωB97M-V on a cluster": -4.8}, "spread_in_decades": 1.4}]}, {"of": "From the adsorbed complex over saddle 1. The molecule can desorb instead, so this doesn't rank gases by how readily they react.", "rates": [{"celsius": 25, "log10_per_second": {"r²SCAN+rVV10": -11.6, "CCSD(T) on a cluster": -13.6, "HSE06-D3(BJ)": -12.2, "rev-vdW-DF2": -10.0, "RPBE": null, "ωB97M-V on a cluster": -12.8}, "spread_in_decades": 3.6}, {"celsius": 250, "log10_per_second": {"r²SCAN+rVV10": -1.6, "CCSD(T) on a cluster": -2.8, "HSE06-D3(BJ)": -2.0, "rev-vdW-DF2": -0.7, "RPBE": null, "ωB97M-V on a cluster": -2.3}, "spread_in_decades": 2.1}, {"celsius": 600, "log10_per_second": {"r²SCAN+rVV10": 3.7, "CCSD(T) on a cluster": 3.0, "HSE06-D3(BJ)": 3.5, "rev-vdW-DF2": 4.2, "RPBE": null, "ωB97M-V on a cluster": 3.3}, "spread_in_decades": 1.2}]}, {"of": "Backwards from the path's end over saddle 1.", "rates": [{"celsius": 25, "log10_per_second": {"r²SCAN+rVV10": 5.9, "CCSD(T) on a cluster": 4.6, "HSE06-D3(BJ)": 6.0, "rev-vdW-DF2": 8.9, "RPBE": 11.5, "ωB97M-V on a cluster": 4.8}, "spread_in_decades": 4.3}, {"celsius": 250, "log10_per_second": {"r²SCAN+rVV10": 8.8, "CCSD(T) on a cluster": 8.1, "HSE06-D3(BJ)": 8.9, "rev-vdW-DF2": 10.5, "RPBE": 12.0, "ωB97M-V on a cluster": 8.2}, "spread_in_decades": 2.4}, {"celsius": 600, "log10_per_second": {"r²SCAN+rVV10": 10.4, "CCSD(T) on a cluster": 9.9, "HSE06-D3(BJ)": 10.4, "rev-vdW-DF2": 11.4, "RPBE": 12.3, "ωB97M-V on a cluster": 10.0}, "spread_in_decades": 1.5}]}]}, "states": {"about": "All of these are r²SCAN+rVV10's, unless a key names another method. An atom's number is its place in the cell, and a bonded neighbour is any atom within about 1.3 times the sum of the covalent radii, which at a saddle can be a mere contact. Energies count from the surface before the step, with any arriving gas far away. An imaginary wavenumber is from DFT's curvature along a direction that the optimiser's model gave, so its size is roughly a lower limit. Stiff vibrations are the harmonic ones above 1300 cm⁻¹, of the atoms around the reacting bonds alone. A slab's gap and edges are those of the whole thin slab at its k-points, surface states and underside included, so they aren't the material's own. Where a molecule has no bound empty level, its LUMO is a state of its box. The dipole is the whole cell's, and is positive where its positive end is on top. Bader's charges are from VASP's smooth valence density, in basins that critic2 found, and in tests lay up to 0.23 e from those of our DFT code (about 6% of Si's, and 10% of H's). ", "in_order": [{"state": "the surface before the step", "is": "a minimum", "lengths_Å": {"Si85–N94": 1.73}, "stiff_vibrations_per_cm": [2215, 2216, 2221, 3538], "bonded_neighbours_Å": {"Si85": "H133 1.48, N99 1.71, N94 1.73, N79 1.73", "N94": "Si85 1.73, Si91 1.73, Si88 1.73"}, "bader_charges_e": {"Si85": 2.99, "N94": -2.33}, "gap_eV": {"r²SCAN+rVV10": 4.52, "HSE06-D3(BJ)": 4.92}, "band_edges_from_the_vacuum_eV": {"r²SCAN+rVV10": {"highest_filled": -5.15, "lowest_empty": -0.63}, "HSE06-D3(BJ)": {"highest_filled": -5.74, "lowest_empty": -0.82}}, "dipole_e_Å": -0.03}, {"state": "the arriving gas", "is": "a molecule of H₂O", "lengths_Å": {"O142–H143": 0.96}, "stiff_vibrations_per_cm": [1629, 3778, 3882], "bonded_neighbours_Å": {"O142": "H143 0.96, H144 0.96", "H143": "O142 0.96"}, "bader_charges_e": {"O142": -1.25, "H143": 0.62}, "homo_lumo_gap_eV": {"r²SCAN+rVV10": 7.19, "HSE06-D3(BJ)": 7.95}}, {"state": "the adsorbed complex", "is": "a minimum off the path, the lowest that was found with the gas whole, which may lie at another site", "energy_eV": -0.42, "lengths_Å": {"O142–H143": 0.96, "H144–N100": 2.09, "O142–H127": 2.1}, "stiff_vibrations_per_cm": [1629, 2219, 2226, 2259, 3516, 3544, 3827], "bonded_neighbours_Å": {"N100": "H124 1.02, Si88 1.74, Si64 1.74", "H127": "N103 1.02", "O142": "H143 0.96, H144 0.98", "H143": "O142 0.96", "H144": "O142 0.98"}, "bader_charges_e": {"N100": -1.98, "H127": 0.49, "O142": -1.29, "H143": 0.63, "H144": 0.65, "sum over the atoms from the gas": -0.02}, "gap_eV": {"r²SCAN+rVV10": 4.49, "HSE06-D3(BJ)": 4.88}, "dipole_e_Å": 0.06}, {"state": "the path's start", "is": "a minimum", "energy_eV": -0.28, "lengths_Å": {"Si85–O142": 3.25, "N94–H143": 2.49, "O142–H143": 0.97, "Si85–N94": 1.74}}, {"state": "saddle 1", "is": "a saddle", "energy_eV": 1.04, "lengths_Å": {"Si85–O142": 2.05, "N94–H143": 1.17, "O142–H143": 1.39, "Si85–N94": 1.85}, "angles_deg": {"H143–O142–Si85": 67, "N94–Si85–O142": 75, "O142–H143–N94": 136, "Si85–N94–H143": 79}, "imaginary_wavenumber_per_cm": 659, "stiff_vibrations_per_cm": [1396, 1868, 2186, 2235, 2285, 3526, 3817], "bonded_neighbours_Å": {"Si85": "H133 1.48, N99 1.71, N79 1.81, N94 1.85, O142 2.05", "N94": "H143 1.17, Si88 1.78, Si91 1.79, Si85 1.85", "O142": "H144 0.96, Si85 2.05", "H143": "N94 1.17"}, "bader_charges_e": {"Si85": 3.0, "N94": -2.18, "O142": -1.36, "H143": 0.55, "sum over the atoms from the gas": -0.2}, "gap_eV": {"r²SCAN+rVV10": 4.5, "HSE06-D3(BJ)": 4.95}, "dipole_e_Å": -0.1}, {"state": "intermediate 1", "is": "a minimum", "energy_eV": 0.84, "lengths_Å": {"Si85–O142": 1.76, "N94–H143": 1.03, "O142–H143": 2.17, "Si85–N94": 1.92}}, {"state": "saddle 2", "is": "a saddle", "energy_eV": 0.96, "lengths_Å": {"Si85–O142": 1.7, "N94–H143": 1.03, "O142–H143": 3.27, "Si85–N94": 2.11}, "angles_deg": {"H143–O142–Si85": 46, "N94–Si85–O142": 128, "O142–H143–N94": 90, "Si85–N94–H143": 95}, "stiff_vibrations_per_cm": [1967, 2213, 2249, 3374, 3492, 3815], "bonded_neighbours_Å": {"Si85": "H133 1.52, O142 1.70, N99 1.77, N79 1.78, N94 2.11", "N94": "H143 1.03, Si91 1.82, Si88 1.82, Si85 2.11", "O142": "H144 0.96, Si85 1.70", "H143": "N94 1.03"}, "bader_charges_e": {"Si85": 3.02, "N94": -1.97, "O142": -1.42, "H143": 0.43, "sum over the atoms from the gas": -0.39}, "gap_eV": {"r²SCAN+rVV10": 4.43, "HSE06-D3(BJ)": 4.89}, "dipole_e_Å": 0.0}, {"state": "the path's end", "is": "a minimum", "energy_eV": 0.56, "lengths_Å": {"Si85–O142": 1.64, "N94–H143": 1.01, "O142–H143": 3.62, "Si85–N94": 3.05}, "stiff_vibrations_per_cm": [2177, 2208, 2224, 3504, 3521, 3823], "bonded_neighbours_Å": {"Si85": "H133 1.48, O142 1.64, N99 1.71, N79 1.74", "N94": "H143 1.01, Si91 1.71, Si88 1.71", "O142": "H144 0.96, Si85 1.64", "H143": "N94 1.01"}, "bader_charges_e": {"Si85": 3.02, "N94": -2.0, "O142": -1.48, "H143": 0.44, "sum over the atoms from the gas": -0.4}, "gap_eV": {"r²SCAN+rVV10": 4.54, "HSE06-D3(BJ)": 4.97}, "dipole_e_Å": -0.05}]}, "structures": {"about": "Positions in Å of the reacting groups and the atoms that hold them, with the vacuum along +z. The minima and saddles are r²SCAN+rVV10's. The slab is periodic in its plane, so two bonded atoms may be printed a cell apart.", "the path's start": "N79 1.99 1.39 11.53; Si85 1.55 2.19 13.00; Si88 3.90 4.05 13.01; Si91 1.12 5.16 13.00; N94 2.19 3.80 13.19; N99 -0.15 2.36 12.95; H133 2.02 1.38 14.15; O142 0.47 3.11 15.92; H143 1.19 3.56 15.45; H144 0.85 2.26 16.17", "saddle 1": "N79 1.96 1.41 11.57; Si85 1.52 2.10 13.19; Si88 3.97 4.06 13.00; Si91 1.10 5.18 12.99; N94 2.23 3.81 13.26; N99 -0.16 2.31 12.95; H133 2.37 1.16 13.95; O142 1.15 2.76 15.10; H143 1.99 3.61 14.39; H144 1.56 2.19 15.75", "saddle 2": "N79 1.88 1.31 11.58; Si85 1.41 1.83 13.22; Si88 3.97 4.04 13.00; Si91 1.07 5.14 13.00; N94 2.21 3.77 13.37; N99 -0.13 2.63 12.88; H133 2.70 1.47 13.93; O142 0.59 0.94 14.43; H143 2.21 3.79 14.39; H144 1.19 0.37 14.91", "the path's end": "N79 1.79 1.19 11.57; Si85 1.05 1.35 13.14; Si88 4.01 4.08 13.06; Si91 1.13 5.24 13.05; N94 2.34 4.10 13.44; N99 -0.14 2.57 12.90; H133 2.11 1.61 14.13; O142 0.10 0.27 13.94; H143 2.06 3.32 14.01; H144 0.54 -0.50 14.31"}, "run_times": ["search for the lowest product with the learned potential PET-MAD and D3(BJ) (144 atoms): 403 s on 16 vCPUs (Intel Xeon).", "search for the step's paths with the learned potential PET-MAD and D3(BJ) (144 atoms): 3,060 s on 16 vCPUs (Intel Xeon).", "starts for a second search with the learned potential PET-MAD and D3(BJ) (144 atoms): 291 s on 8 vCPUs (Intel Xeon).", "searches for saddles and their ends with a learned potential, and not DFT (144 atoms): 106 s on one shared H100.", "single points on a second search's paths with the learned potential PET-MAD and D3(BJ) (144 atoms): 133 s on 4 vCPUs (AMD EPYC).", "first guesses at the step's saddles with the learned potential PET-MAD and D3(BJ) (144 atoms): 306 s on 16 vCPUs (AMD EPYC).", "relaxations with a learned potential, and not DFT (144 atoms): 43 s on one shared H100.", "checks of the proposed structures with the learned potential PET-MAD and D3(BJ) (144 atoms): 22 s on 8 vCPUs (AMD EPYC).", "single points of a molecule or a capped cluster in HSE06-D3(BJ), ωB97M-V, r²SCAN+rVV10, in a triple-zeta basis, in PySCF, 6 runs (3 to 20 atoms): 12 to 148 s each on 8 vCPUs (AMD EPYC, Intel Xeon).", "CCSD(T) of a molecule or a capped cluster in a triple-zeta basis, with MP2 in a quadruple-zeta one, in PySCF, 2 runs (3 to 17 atoms): 6 to 176 s each on 8 vCPUs (AMD EPYC, Intel Xeon).", "CCSD(T) of a molecule or a capped cluster in a triple-zeta basis, with MP2 in a quadruple-zeta one, in PySCF, 4 runs (20 atoms): 283 to 324 s each on 16 vCPUs (AMD EPYC)."]}